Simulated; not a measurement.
{"formula": "Sc2Hf3Co2", "space_group": "C2/m", "property": "electric field gradients and quadrupole couplings", "method": {"name": "r²SCAN", "program": "dft", "known_error": "In our tests on 74 crystals, none a known magnet or with a U, 83 quadrupole couplings lay typically 10% from the measured ones, but small ones can be far off, and in four salts with nearly degenerate d orbitals Fe's Mössbauer splittings were mostly 1.6 to 3 times too large."}, "notes": ["The gradients are for atoms at rest. Vzz is the tensor's principal value of largest size. A coupling is the size of eQVzz/h, for the isotope's tabulated quadrupole moment Q (Stone, IAEA, INDC(NDS)-0833, 2021). A site's number counts its element's sites in the structure's order.", "Spin–orbit coupling is left out, which can move the gradients at and beside Hf. In our tests it moved some heavy elements' by next to nothing, and Bi's in Bi₂Se₃ by over half.", "The gradients are those of the magnetic state, whose order, uneven filling of the orbitals or slight distortion can give a site a gradient or an asymmetry that the structure's symmetry forbids. Where it makes a site's atoms differ, the largest is given. An NQR line leaves out the hyperfine field of that order, which would split it.", "The remaining notes are on the crystal's structure and ground state.", "r²SCAN puts the magnetic metals Cr, Fe and Co too low in energy beside many of their compounds, so one that has been made can seem unstable, most of all where that element is among its competing phases.", "r²SCAN can give a metal moments that are too large, or that the real one lacks, and can choose the wrong order."], "caution": "Some of these results are doubtful; see the notes after them.", "values": {"sites": {"Sc": {"Vzz_1e21_V_per_m2": 1.08, "asymmetry": 0.49, "Vzz_axis": "at 85° to its shortest bond (to Co)", "isotope": "45Sc", "quadrupole_coupling_size_MHz": 5.73, "highest_NQR_line_MHz": 1.2}, "Hf1": {"Vzz_1e21_V_per_m2": 22.9, "asymmetry": 0.88, "isotope": "177Hf", "quadrupole_coupling_size_MHz": 1862, "highest_NQR_line_MHz": 366}, "Hf2": {"Vzz_1e21_V_per_m2": -7.6, "asymmetry": 0.0, "isotope": "177Hf", "quadrupole_coupling_size_MHz": 619, "highest_NQR_line_MHz": 133}, "Co": {"Vzz_1e21_V_per_m2": 5.06, "asymmetry": 0.42, "isotope": "59Co", "quadrupole_coupling_size_MHz": 51.4, "highest_NQR_line_MHz": 10.8}}}, "structure": {"cell": {"a": 11.207, "b": 3.251, "c": 8.217, "beta": 115.69}, "sites": [["Sc", "4i", 0.3447, 0, 0.1906], ["Hf", "2a", 0, 0, 0], ["Hf", "4i", 0.1182, 0, 0.4396], ["Co", "4i", 0.3277, 0, 0.7634]], "relaxed_in": "r²SCAN", "starting_structure": "a calculated one from the Alexandria database"}, "ground_state": {"method": "r²SCAN", "program": "dft", "energy_above_hull_meV_per_atom": 71, "magnetic_order": "antiferromagnetic"}, "notes_on_the_results": {"notes": ["At Hf1, Hf2 and Co, a coarser mesh of k-points may change the gradient by up to a quarter, or by 0.04 × 10²¹ V/m² where it is small.", "Where the asymmetry is near 1, Vzz's sign and axis say little."]}, "run_times": {"this_property": ["r²SCAN single point with electric field gradients, 2 runs (14 atoms, spin-polarised): 2.7 min (405 k-points) and 5.4 min (900 k-points) on 16 vCPUs (AMD EPYC)."]}}